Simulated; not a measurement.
{"formula": "Mg3Al4Ge2", "space_group": "P-62m", "property": "electric field gradients and quadrupole couplings", "method": {"name": "r²SCAN", "program": "dft", "known_error": "In our tests on 74 crystals, 83 quadrupole couplings of various elements lay typically 10% from the measured ones, and within 25% four times in five, though small ones can be far off."}, "notes": ["The gradients are for atoms at rest. Vzz is the tensor's principal value of largest size. A coupling is the size of eQVzz/h, for the isotope's tabulated quadrupole moment Q (Stone, IAEA, INDC(NDS)-0833, 2021). A site's number counts its element's sites in the structure's order."], "caution": "Some of these results are doubtful; see the notes after them.", "structure": {"cell": {"a": 6.754, "c": 4.208}, "sites": [["Mg", "3f", 0.421, 0, 0], ["Al", "1a", 0, 0, 0], ["Al", "3g", 0.7529, 0, 0.5], ["Ge", "2d", "1/3", "2/3", 0.5]], "relaxed_in": "r²SCAN", "starting_structure": "a calculated one from the Alexandria database"}, "values": {"sites": {"Mg": {"Vzz_1e21_V_per_m2": 0.17, "asymmetry": 0.66, "isotope": "25Mg", "quadrupole_coupling_size_MHz": 0.805, "highest_NQR_line_MHz": 0.225}, "Al1": {"Vzz_1e21_V_per_m2": -0.08, "asymmetry": 0.0, "Vzz_axis": "along c", "isotope": "27Al", "quadrupole_coupling_size_MHz": 0.274, "highest_NQR_line_MHz": 0.082}, "Al2": {"Vzz_1e21_V_per_m2": -0.48, "asymmetry": 0.67, "Vzz_axis": "at right angles to c", "isotope": "27Al", "quadrupole_coupling_size_MHz": 1.69, "highest_NQR_line_MHz": 0.471}, "Ge": {"Vzz_1e21_V_per_m2": -1.45, "asymmetry": 0.0, "isotope": "73Ge", "quadrupole_coupling_size_MHz": 6.85, "highest_NQR_line_MHz": 1.14}}}, "ground_state": {"method": "r²SCAN", "program": "dft", "energy_above_hull_meV_per_atom": 106, "magnetic_order": "none"}, "notes_on_the_results": {"notes": ["By Löwdin's projections, Al1's p orbital along the axis of Vzz holds 0.76 electrons, and the two across it 0.98 each on average; Al2's p orbital along the axis of Vzz holds 0.74 electrons, and the two across it 0.81 each on average. These counts move charge from anions to cations, so they compare only between sites with like neighbours, and to about 0.03 electron. In our tests such counts followed large changes of a gradient, but not always those of about 10%.", "At Mg and Ge, a coarser mesh of k-points may change the gradient by up to a quarter, or by 0.04 × 10²¹ V/m² where it is small."]}, "run_times": {"this_property": ["r²SCAN single point with electric field gradients (9 atoms, 2,880 k-points): 10 s on 16 vCPUs (AMD EPYC).", "r²SCAN single point with electric field gradients (9 atoms, 1,500 k-points): 14 s on 4 vCPUs (AMD EPYC).", "r²SCAN single point (9 atoms, 768 k-points): 11 s on 4 vCPUs (AMD EPYC).", "Together these used 4.3 vCPU-minutes."]}}